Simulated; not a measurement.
{"property": "capture of carriers at a defect's level", "host": "α-Al₂O₃", "formula": "Al2O3", "space_group": "R-3c", "defect": "C on a site of O next to Y on a site of Al", "symbol": "C_O–Y_Al", "level": "(+3/+2)", "method": "Every value is calculated by DFT, and not measured, in our plane-wave PAW DFT code. Each is under its method's name: the screened hybrid HSE06; DD-r²SCAN, which is r²SCAN with a share of 1/ε∞ = 0.322 of unscreened exact exchange; the middle-range hybrid HISS; or plain r²SCAN, whose gap is too narrow. The cell has 190 sites, on r²SCAN's lattice, with one mean-value k-point and smooth cutoffs centred on 510 eV (HSE06 and HISS) and 540 eV (DD-r²SCAN and r²SCAN). Each charge's start came from a search of many sites, shapes and spins in r²SCAN and HSE06, on an earlier build. HSE06 relaxed those starts. To find two states that a downhill path joins, one charge's structure is then given the other charge and relaxed. Each method relaxed both states at those spins, and followed each along the line through the minima, with closed shells kept unpolarised. Lower electronic states were searched for at both minima's structures, and not at the other points. The points take a looser SCF tolerance than the default, which moved a test's energy by under 0.2 meV. Where the carrier leaves its orbital on the defect, the difference of the two curves is extended as a straight line. Levels have Kumagai and Oba's correction (Phys. Rev. B 89, 195205), and count from that method's own band edges. The ions beyond the cell are added, as a second vibration that a point charge displaces, to the relaxation energies, Huang–Rhys factors, light, barriers and cross-sections. Cross-sections follow Alkauskas, Yan and Van de Walle (Phys. Rev. B 90, 075202), on each method's anharmonic curves. All take HSE06's electron–phonon coupling with the bands within 26 meV of the edge, uncorrected for the cell's charge, and a point charge's Sommerfeld factor at HSE06's harmonic mean mass. That analysis is by our own code. There is no spin–orbit coupling, dispersion term, vibrational entropy or narrowing of the gap by vibrations.", "lab_check": {"result": "This kind missed most of the marks that were set before it was compared with measurements. Only its levels passed. The figures are HSE06's, mostly for Si, Ge and GaN, and no gate oxide or silicon nitride was checked.", "levels": "Passed in HSE06 and DD-r²SCAN, and missed in the other two. 55 of 57 were found, and missed by 0.13 eV on average (10% of the gap), and by up to 0.67. DD-r²SCAN's missed by 0.13, HISS's by 0.18 and r²SCAN's by 0.28. Differences within a host missed by 0.14 eV, which is 90% of their mean size, though those over 0.2 eV had the right sign in 93% of pairs. The only three in oxides (Ga₂O₃ and ZnO) were all about 0.4 eV too shallow (34 to 71% of their depth). HSE06's gaps of GaN and AlN are 8% too narrow, and the other hybrids' 5 to 16% too wide. Oxides' gaps may be further off.", "relaxation_energies": "Missed. 20 were too large by 0.17 eV on average (53% of the measured mean), as an offset and not a factor, and the other hybrids' were larger still. In GaN about 0.07 eV of that comes from how the measured ones are defined. Changes within a host were good to 28%, and those over 0.1 eV had the right sign in 96% of pairs. Ten phonon energies were 37% too low, largely as they leave out the ions beyond the cell.", "light": "Missed. All 16 energies were too low, by 0.45 eV on average (17%; DD-r²SCAN's missed by 12% and HISS's by 11%) and by up to 1.3 in ZnO, though changes over 0.2 eV within a host all had the right sign. Ten widths in GaN were within 11% on average, but their order was unreliable.", "cross_sections": "Missed badly. 30 of 44 got a value. The 16 that release under three times their relaxation energy were off by a median factor of 10, and by up to 10⁵. The other 14 were off by a median factor of about 6,000, and by up to 10¹⁰ or more, nearly all too low, as were all 7 at attractive centres.", "barriers": "Missed. The cross-sections' own had a value for only 11, which missed by 0.02 eV on average, or as much as their size. Of the 16 classical barriers on the curves, 8 were under 0.1 eV, and the rest were 0.12 to 2.3 eV. So a high barrier or a small cross-section here doesn't show that the real capture is slow."}, "known_error": "A random sample, of 69 levels of 25 defects, was repeated in HSE06 in a cell about twice as large, at one k-point. In gaps over 2 eV the levels moved by 0.3% of the gap on average, the relaxation energies by 1.5% of their mean and the barriers by 5% of theirs. In narrower gaps those were 1.3%, 7% and 27%, the last mostly in a few cases. Cross-sections typically moved under twofold, but at worst by over 10⁵ (in Ge). By the later, fuller set of those repeats, about one in nine distances between the minima, and one in seven Huang–Rhys factors, moved by 10% or more. Searching 26 crossings in all coordinates changed their barriers by about 20% of their mean, and lowered 5 by over 0.1 eV. In a small cell, VASP's HSE06 repeated 172 sums of the two relaxation energies to 0.3% of their mean in the wider gaps, and to 0.5% in the narrower. In one more it ended in another electronic state, and was 55% higher. A barrier that rests on an extended curve is rough. Searching 61 defects again, with three times the random moves, found a lower state at 7 of their 183 stable charges (4%).", "definitions": "Q is the mass-weighted distance along the straight line from the higher charge's minimum (x = 0) to the lower's (x = 1). A charge's relaxation energy is its energy at the other's structure above its own minimum. Its phonon energy is from the cell's curvature along Q about that minimum, and its Huang–Rhys factor counts the phonons in its relaxation. A barrier on the curves is the least classical energy at which the two states meet, with the carrier at its band's edge. Tunnelling or a crossing off the line can make a real activation energy far lower, and a repulsive centre's field adds to it. Marcus's is (released − λ)²/4λ, for the mean relaxation energy λ, where the two are within twofold. A capture is inverted if it releases more than the final charge's relaxation energy. Light's energies are vertical ones, between the level and that band's edge. They're given where they lie in the gap and both charges keep the carrier on the defect, and don't show that it glows. A width is at half height, for a Gaussian. It takes one vibration along the line for all those in the cell, and so is narrower than they would give wherever soft and stiff ones both take part. A cross-section is for direct capture by many phonons alone, into one final structure, and is the coefficient over √(3kT/m), with the density-of-states mass. It leaves out capture through excited or hydrogen-like states, other vibrations, Auger capture and light, so a real one can be far larger. The carrier is taken to be in its band, though many oxides trap holes by themselves. A host's atom between the sites, with an empty site beside it, has sometimes just swung aside by about 1 Å, with its bonds whole. A small v is a vacancy.", "notes_with_values_in_HSE06_unless_they_name_another_method": ["Some of these results are doubtful; see the notes after them."], "band_gap_eV": {"HSE06": 8.11, "DD-r²SCAN": 10.15, "HISS": 9.45, "r²SCAN": 7.15}, "level_above_valence_band_eV": {"HSE06": 2.07, "DD-r²SCAN": 3.2, "HISS": 2.71, "r²SCAN": 1.27}, "distance_between_the_minima_u½Å": {"HSE06": 1.68, "DD-r²SCAN": 1.77, "HISS": 1.77, "r²SCAN": 1.65}, "longest_move_of_an_atom_Å": {"HSE06": 0.16, "DD-r²SCAN": 0.17, "HISS": 0.17, "r²SCAN": 0.17}, "part_of_each_relaxation_energy_from_ions_beyond_the_cell_eV": 0.39, "states": [{"charge": 3, "net_spin_μB": 1, "structure_in_HSE06": "One C lies between the sites, with 2 O at 1.39 to 1.40 Å, 2 Al at 1.98 to 2.21 Å and 1 Y at 2.57 Å. One Y lies 0.42 Å from a 6-fold site of Al, with 8 O at 2.08 to 3.06 Å and 1 C at 2.57 Å. A 4-fold site of O is empty, 1.53 Å from the C and 1.49 Å from the Y. Those two atoms are 2.57 Å apart. Of the host's other atoms, these have drawn together: Al–Al from 3.22 to 2.60 Å, O–Al from 3.22 to 2.14 Å and Al–Al from 3.50 to 2.86 Å. Of the host's other atoms, these have drawn apart: O–Al from 1.97 to 2.70 Å and O–Al from 1.97 to 2.58 Å.", "relaxation_energy_eV": {"HSE06": 1.63, "DD-r²SCAN": 1.76, "HISS": 1.76, "r²SCAN": 1.54}, "phonon_energy_meV": {"HSE06": 61, "DD-r²SCAN": 61, "HISS": 60, "r²SCAN": 61}, "Huang_Rhys_factor": {"HSE06": 24.0, "DD-r²SCAN": 26.0, "HISS": 26.0, "r²SCAN": 22.0}}, {"charge": 2, "net_spin_μB": 0, "structure_in_HSE06": "One C lies between the sites, with 2 O at 1.50 to 1.51 Å, 2 Al at 1.88 to 2.02 Å and 1 Y at 2.44 Å. One Y lies 0.47 Å from a 6-fold site of Al, with 7 O at 2.09 to 2.88 Å and 1 C at 2.44 Å. A 4-fold site of O is empty, 1.40 Å from the C and 1.45 Å from the Y. Those two atoms are 2.44 Å apart. Of the host's other atoms, these have drawn together: Al–Al from 3.22 to 2.69 Å. Of the host's other atoms, these have drawn apart: O–Al from 1.97 to 2.63 Å.", "relaxation_energy_eV": {"HSE06": 1.66, "DD-r²SCAN": 1.77, "HISS": 1.78, "r²SCAN": 1.63}, "phonon_energy_meV": {"HSE06": 63, "DD-r²SCAN": 63, "HISS": 63, "r²SCAN": 63}, "Huang_Rhys_factor": {"HSE06": 24.0, "DD-r²SCAN": 26.0, "HISS": 26.0, "r²SCAN": 23.0}}], "electron_capture": {"reaction": "C_O–Y_Al(+3) + e⁻ → C_O–Y_Al(+2)", "centre": "attractive", "energy_released_eV": {"HSE06": 6.05, "DD-r²SCAN": 6.95, "HISS": 6.74, "r²SCAN": 5.88}, "barrier_on_the_curves_eV": {"HSE06": "over 2.5", "DD-r²SCAN": "over 2.5", "HISS": "over 2.5", "r²SCAN": "over 2.5"}, "Marcus's_barrier_eV": {"HSE06": "over 2.5", "DD-r²SCAN": "over 2.5", "HISS": "over 2.5", "r²SCAN": "over 2.5"}, "emitted_light_eV": {"HSE06": 4.39, "DD-r²SCAN": 5.18, "HISS": 4.96, "r²SCAN": 4.26}, "its_width_at_0_K_eV": {"HSE06": 0.8, "DD-r²SCAN": 0.82, "HISS": 0.82, "r²SCAN": 0.8}, "absorbed_light_that_frees_the_carrier_eV": {"HSE06": 7.68, "DD-r²SCAN": 8.72, "HISS": 8.5}, "doubts_on_the_cross_section": "In HSE06 the capture releases over three times its relaxation energy, where one vibration gives far too little, and other routes usually take over. An attractive centre often captures much faster through its hydrogen-like states.", "direct_multiphonon_cross_section_at_300_K_cm²": {"HSE06": "under 1e-24", "DD-r²SCAN": "under 1e-24", "HISS": "under 1e-24", "r²SCAN": "under 1e-24"}, "in_HSE06": {"coupling_eV_per_u½Å": 0.015, "coupling_taken_at": "C_O–Y_Al(+2)", "Sommerfeld_factor_at_300_K": 30.0}}, "hole_capture": {"reaction": "C_O–Y_Al(+2) + h⁺ → C_O–Y_Al(+3)", "centre": "repulsive", "energy_released_eV": {"HSE06": 2.07, "DD-r²SCAN": 3.2, "HISS": 2.71, "r²SCAN": 1.27}, "barrier_on_the_curves_eV": {"HSE06": 0.03, "r²SCAN": 0.01}, "Marcus's_barrier_eV": {"HSE06": 0.03, "DD-r²SCAN": 0.29, "HISS": 0.12, "r²SCAN": 0.02}, "emitted_light_eV": {"HSE06": 0.44, "DD-r²SCAN": 1.43, "HISS": 0.94}, "its_width_at_0_K_eV": {"DD-r²SCAN": 0.83}, "absorbed_light_that_frees_the_carrier_eV": {"HSE06": 3.72, "DD-r²SCAN": 4.97, "HISS": 4.48, "r²SCAN": 2.89}, "doubts_on_the_cross_section": "With the coupling at C_O–Y_Al(+2) instead, HSE06 gives 4.9e-22 cm². A point charge overstates the repulsion of so heavy or weakly screened a carrier.", "direct_multiphonon_cross_section_at_300_K_cm²": {"HSE06": 2.2e-20, "DD-r²SCAN": 1.3e-22, "HISS": 3.2e-21, "r²SCAN": 2.8e-20}, "its_range_among_the_hybrids_in_decades": 2.2, "in_HSE06": {"coupling_eV_per_u½Å": 0.034, "coupling_taken_at": "C_O–Y_Al(+3)", "Sommerfeld_factor_at_300_K": 5.9e-06, "coefficient_at_300_K_cm³_per_s": 1.8e-13, "cross_section_cm²": {"150 K": 5.6e-22, "450 K": 1.3e-19}, "its_activation_energy_near_300_K_eV": 0.12}}, "agreement_between_methods": {"the_level_lies": {"in the gap's lower half": "HSE06, DD-r²SCAN, HISS and r²SCAN"}, "the_lower_barrier_on_the_curves_is": {"the hole's": "HSE06, DD-r²SCAN, HISS and r²SCAN"}, "the_electron's_capture_is": {"inverted": "HSE06, DD-r²SCAN, HISS and r²SCAN"}, "the_hole's_capture_is": {"inverted": "HSE06, DD-r²SCAN and HISS", "not inverted": "r²SCAN"}, "range_of_λ_among_the_hybrids_as_percent_of_its_mean": 7}, "atoms_in_HSE06": {"orbital_that_takes_the_carrier": "By Löwdin's projections at x = 0.5 and one k-point, which can make like atoms differ, it has 51% on C1 (mostly p), 11% on O1 (mostly p) and 7% on O2 (mostly p), and 0% on the half of the atoms that is furthest from the defect.", "bonds_and_near_distances_that_change_most_Å_from_+3_to_+2": ["O9–Al1 2.139 → 2.355", "Al2–C1 2.213 → 2.020", "Al4–O1 2.159 → 1.985", "C1–Y1 2.565 → 2.442", "O1–C1 1.388 → 1.498", "O2–C1 1.397 → 1.507"], "columns": "atom | place at x = 0, in Å from the defect's middle | move to x = 1, in Å | moments at x = 0 and 1, in μB | Bader charges likewise", "nearest_atoms": ["C1 | 0.69 -0.36 -1.06 | -0.08 -0.09 0.11 | 0.45 0.00 | 0.28 -0.47", "Y1 | -0.65 0.81 0.78 | 0.02 -0.02 -0.04 | 0.04 0.00 | 2.21 2.20", "O1 | 0.73 -1.45 -1.91 | 0.04 -0.09 -0.05 | 0.13 0.00 | -1.44 -1.44", "O2 | 0.76 0.80 -1.85 | -0.07 -0.01 0.04 | 0.10 0.00 | -1.44 -1.43", "Al1 | 2.50 -0.25 -0.26 | -0.14 -0.02 -0.03 | 0.08 0.00 | 2.54 2.53", "O3 | -2.63 1.16 0.24 | 0.00 0.00 -0.01 | 0.00 0.00 | -1.64 -1.64", "O4 | 0.30 2.59 0.24 | 0.00 0.00 0.01 | 0.00 0.00 | -1.64 -1.64", "Al2 | -0.96 -1.83 -1.09 | 0.04 0.08 -0.02 | 0.05 0.00 | 2.57 2.56", "O5 | -1.46 -0.36 2.51 | 0.00 0.00 -0.02 | 0.00 0.00 | -1.66 -1.66", "O6 | 0.79 1.05 2.48 | 0.00 -0.01 -0.01 | 0.00 0.00 | -1.67 -1.67", "Al3 | -0.83 -1.92 1.80 | 0.01 -0.01 -0.03 | 0.00 0.00 | 2.56 2.56", "O7 | -1.50 2.28 2.46 | 0.00 0.00 0.00 | 0.00 0.00 | -1.67 -1.68", "O8 | -2.14 -1.60 0.32 | -0.02 -0.02 -0.01 | 0.01 0.00 | -1.72 -1.73", "Al4 | 1.64 -3.19 -2.81 | -0.01 0.06 0.04 | 0.01 0.00 | 2.59 2.59", "O9 | 4.57 -0.41 0.23 | 0.07 -0.02 0.02 | 0.00 0.00 | -1.73 -1.73"]}, "curves_in_HSE06": {"columns": "x | Q in u½Å | the cell's energy in eV above its own minimum, of C_O–Y_Al(+3) | of C_O–Y_Al(+2). Brackets mark a point that the curve leaves out, as one charge's electrons are changing their state there or before it, and a dash one that wasn't obtained.", "points": ["-1.41 | -2.37 | 2.610 | 6.966", "-1.04 | -1.75 | 1.406 | 5.067", "-0.69 | -1.16 | 0.604 | 3.502", "-0.33 | -0.56 | 0.142 | 2.221", "0.00 | 0.00 | 0.000 | 1.263", "0.25 | 0.42 | 0.078 | 0.718", "0.50 | 0.84 | 0.311 | 0.323", "0.75 | 1.26 | 0.696 | 0.082", "1.00 | 1.68 | 1.232 | 0.000", "1.33 | 2.24 | 2.151 | 0.146", "1.66 | 2.80 | (3.258) | 0.609", "2.00 | 3.37 | – | 1.410", "2.34 | 3.95 | – | 2.612"]}, "host_crystal": {"primitive_cell_Å": ["-4.7596 0.0000 0.0000", "2.3798 -4.1219 0.0000", "-2.3798 1.3740 4.3321"], "supercell_matrix": [[-2, -3, -1], [0, 2, -1], [3, 0, -1]], "nearest_image_Å": 12.7, "means_over_directions_in_r²SCAN": {"optical_permittivity": 3.1, "static_permittivity": 10.1, "mean_longitudinal_optical_phonon_meV": 108}, "masses_of_one_band_and_valley_in_HSE06": {"electron": {"density_of_states": 0.38, "harmonic_mean": 0.38}, "hole": {"density_of_states": 2.1, "harmonic_mean": 0.9}}}, "notes_on_the_results": {"notes_with_values_in_HSE06_unless_they_name_another_method": ["This C_O–Y_Al(+3) lies 0.40 eV above the lowest that was found at that charge, and so is metastable. The level between the two charges' lowest states is at 2.47 eV from the valence band's edge.", "In C_O–Y_Al(+3), C has left its site.", "In C_O–Y_Al(+2), C has left its site.", "The search for starts, in HSE06 or r²SCAN, met a state well under its own lowest C_O–Y_Al(+2), at this charge or another, in which the host had rearranged further or another defect had formed. That state wasn't taken as a start."]}, "run_times": ["HSE06 relaxation and search for lower electronic states in our DFT code, 4 runs (190 atoms): 19 to 29 s each on one H100.", "HSE06 in our DFT code: both charges' relaxations, the points of both curves, and the searches for lower electronic states (190 atoms): 138 s on one H100.", "HSE06 relaxation of the perfect supercell, and band edges in the primitive cell, in our DFT code (190 atoms): 22 s on one H200.", "HSE06 electron–phonon couplings with the band edges in our DFT code (190 atoms): 106 s on one H100.", "DD-r²SCAN in our DFT code: both charges' relaxations, the points of both curves, and the searches for lower electronic states (190 atoms): 193 s on one H100.", "DD-r²SCAN relaxation of the perfect supercell, and band edges in the primitive cell, in our DFT code (190 atoms): 14 s on one H200.", "HISS in our DFT code: both charges' relaxations, the points of both curves, and the searches for lower electronic states (190 atoms): 207 s on one H100.", "HISS relaxation of the perfect supercell, and band edges in the primitive cell, in our DFT code (190 atoms): 28 s on one H200.", "r²SCAN in our DFT code: both charges' relaxations, the points of both curves, and the searches for lower electronic states (190 atoms): 533 s on 32 vCPUs (Intel Xeon 6975P-C).", "r²SCAN relaxation of the perfect supercell, and band edges in the primitive cell, in our DFT code (190 atoms): 12 s on 32 vCPUs (AMD EPYC)."]}